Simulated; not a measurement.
{"film": "amorphous In–Sn oxide (In:Sn = 5:1)", "defect": "a proton", "series": "Protons in whole cells of amorphous oxides, from film to film", "method": "Plane-wave PAW DFT in our DFT code, at the one k-point (¼, ¼, ¼) and at the film's own fixed lattice. r²SCAN found the structures, with the middle of a smooth cutoff at 330 eV in the searches and then at 540 eV. HSE06, DD-PBE0 and HISS are single points at those structures, at 510 eV. DD-PBE0 has 1/ε∞ = 0.242 of exact exchange, by the film's calculated ε∞, and HISS is a double range-separated hybrid. An even number of electrons was relaxed without spin, and then tested for a lower magnetic state in r²SCAN, but not in the hybrids. \"HSE06, relaxed\" has each structure converged again in HSE06. The search alone was at the k-point (½, ½, ½). A site is named by the metals about its O in the perfect film. The proton was relaxed from three starts on every O, and from more on the lower ones, with no anneal of the film. The hydride was relaxed in holes throughout the cell, and again about the lowest. A minimum or a hop wasn't kept if its atoms that move over 0.5 Å are 20 or more, and form a chain across the cell, and so join their own images. A glass can relax for good when it's disturbed. So at low or limiting minima the defect was undone and the film relaxed, and any gain of over 0.05 eV was added back there, and at each minimum that is nearer to that film than to the first. That test can miss a gain, so a low site may still owe some of its depth to one. It can also find a gain that a form hadn't taken, which puts that form too high. H⁻ was also searched at a few single sites of the same cell, at (¼, ¼, ¼) and with its hops. The lowest of those forms count too where, after tests for a chain and for a gain, they lie clearly under the others in r²SCAN or in a hybrid's single point. At −1, H was also searched throughout the cell as a hydroxyl beside two electrons that metals trap, mostly by drawing two metals together as the O between them made way, or by making room for a lone pair on any Sn, Sb or Ge. That search was at (¼, ¼, ¼), and passed over any form whose undoing left the glass itself lower. Each such form has its own correction for images. It had no hops, so how fast it arises is unknown. Hops between those minima were then tried in rounds, the likeliest to carry the flow first, by nudged elastic bands or from guessed saddles, and each saddle was converged and relaxed down both sides. It gets the lesser of their gains, and lies no lower than either. A converged elastic band also joins its own ends, at its top, and a low one that failed to was run longer, with twice the images. A band can step over a narrow saddle or a gain, or pass through a minimum or a hop that spans the cell, and so may join its ends too low. The search paired only minima whose O lie within 3.5 Å in the perfect film, and tried at most two hops between two O. But the film can shift two O together, so a last stage also allowed pairs whose O lie further apart, and any hop that was guessed to be low. It tried those that were likely to lower the way across, in up to six rounds. The long-range barrier is the top of the lowest way that was found from a site to its own periodic image, over the cell's lowest site, without the zero-point energy. The diffusivity D is that of one defect in equilibrium on the whole periodic network, as the mean of three axes. The search aims at the lowest way in any direction, so D is often that of one channel, which repeats from cell to cell. Rates are from harmonic transition-state theory with quantum modes and no thermal expansion, times Skodje and Truhlar's tunnelling factor for a parabolic barrier. A prefactor is one saddle's rate divided by exp(−barrier/kT), so it includes the zero-point energy, which the barrier leaves out. Every method's rate has r²SCAN's prefactor, in which any other mode within 15 cm⁻¹ of zero counts as 15. The modes are the whole cell's, at the search's settings. A site's share of the time includes its vibrations' free energy, and a rate from the lowest site counts only for that site's share. Only the sites and saddles that matter most were converged at 540 eV, and have their own hybrids and modes. The rest keep the search's energies, moved as those moved on average, though a hybrid can reorder them by a few tenths of an eV. A step's free energy is never taken as lower than that of either end. Where unconverged minima more than halved D in that way, the weightiest were converged too. A missed hop would make D too low, and a missed deeper site too high. A real film also has rarer and deeper sites than one cell, and other defects that trap, so fewer defects should move more slowly there. A formation energy has the Fermi level at the same method's conduction edge, with the atoms at rest, counts O from ½O₂ and H from ½H₂, and has Kumagai and Oba's correction for a charge's images, as the mean over the cell's converged structures at that charge. The level is the Fermi level at which the lowest forms that were found at the two charges tie, wherever they lie in the cell. It's counted from that edge, so one in the gap is negative. D at the edge is for the Fermi level at the conduction edge, if the proton freely becomes the cell's lowest hydride or, where that was searched, its lowest hydroxyl beside two trapped electrons, which are assumed not to move. It counts H's own three modes in each. A hydride can in fact hop, which may raise it by several decades where the (+1/−1) level is in the gap, while a lower form at −1 would lower it. A metal counts as bonded to O and to H within 2.65 and 2.45 Å for In and 2.6 and 2.35 Å for Sn. A bond to O is broken or made if it passes that by 0.15 Å on both sides. Each quantity is over those cells that have it.", "film's_making": "The film is modelled by 6 cubic and periodic cells of 155 atoms, with no surface and no hydrogen of their own. They're fully oxidised (In at +3, Sn at +4), so no cation dopes them, and they have no carriers. A learned potential cooled each from a melt, at 30 K/ps from 1,900 to 700 K, at no pressure. Its cations began mixed at random, and cells so small can't show whether they would separate. 3 more of this film's cells were dropped for beginning to crystallise. r²SCAN relaxed the cells to zero pressure, though a cube keeps a shear stress, mostly of 1 to 2 GPa, and aged them: it put a vacancy (neutral, and +2) or a proton at each O, or a hydride beside each metal atom, relaxed, undid that and relaxed again, and kept forms that were over 0.04 eV lower with no O–O or metal–metal bond. A wider search can still find lower ones. A sputtered or ALD film isn't made so, and its structure may differ.", "known_errors": {"sites": "The following tests are of the same methods in amorphous In–Ga–Zn oxides, and not in this film. In six cells of different compositions, r²SCAN's search for the proton went on with more starts at every O and about 70% more hops, which lowered the lowest site in one, by 0.06 eV. An anneal by a learned potential, of 32 ps at up to 900 K, then led to a deeper site in two, by 0.12 and 0.18 eV (9 and 15% of the long-range barrier), or in all six, by up to 0.5, if changes that span the cell count. None of those cells was of lowered density. Some of a site's depth in a hybrid may be a gain of the film's that r²SCAN lacks. The remaining tests were of defects at single sites in such films. Forms in five compositions were relaxed again in cells eight times as large, in r²SCAN at the lower cutoff and with no new search. Some bare vacancies then gave their electrons to the band, and fell by 0.4 to 1.5 eV (30% of r²SCAN's gap or more), so the small cell can hold forms that a film wouldn't. They were all three neutral ones whose filled level lay within 0.3 eV of the conduction edge, three of 13 from there to 0.7, and seven of nine at +1 within 0.6, but none of 13 deeper forms. With electrons kept at the defect, 39 levels moved by 0.05 eV (root mean square; 4% of that gap), and 81 formation energies by 0.06, but 20 others, in which more than five atoms move over 0.5 Å, by 0.18 (15%). At the same structures, 16 r²SCAN levels differed in VASP by 0.04 eV, and 40 formation energies by 0.07 (root mean squares; 3 and 5% of the gap). From each method's conduction edge, 29 levels lay on average 0.57 eV higher in r²SCAN than in the RPA with G₀W₀'s edge, and 0.40 higher in HSE06 (19 and 14% of G₀W₀'s gap). DD-PBE0's and HISS's differed from the RPA's by 2 and 5% of it (root mean squares), though their gaps are 17% wider. Those tests were made before the hydroxyl was searched at −1. With about twice the starts its energy stayed within 0.05 eV at 17 of 24 sites, fell at six, by up to 0.3 eV (about 25% of r²SCAN's gap), and rose at one, by 0.4. A site then also starts from the whole cell's other minima, which lowered about one in eight, by a median of 0.3 eV and up to 1.2. Others may be missed by as much. In cells eight times as large, 20 forms with two electrons trapped beside one H were relaxed again too. Five of the nine whose filled level lay over r²SCAN's conduction edge or within 0.3 eV of it gave them to the band, but none of 11 deeper ones. With their electrons kept, their levels moved by 0.05 eV (root mean square; 3% of r²SCAN's gap). With the hydroxyl, 13 r²SCAN levels differed in VASP by 0.02 eV (2% of the gap), and 11 lay on average 0.57 eV over the RPA's, HSE06's 0.36 over, DD-PBE0's 0.04 under and HISS's 0.06 over (19, 12, 1 and 2% of G₀W₀'s gap). The correction for images puts its whole charge at the H, which by a model of two point charges lowers its level by about 0.02 eV.", "diffusion": "The following tests are of the same methods in amorphous In–Ga–Zn oxides, and not in this film. In six cells of different compositions, r²SCAN's search went on with more starts at every O and about 70% more hops, but within its limits on which minima it pairs. That moved the barrier by at most 0.04 eV (3%), and D at 300 °C by at most 0.4 of a decade. An anneal by a learned potential, of 32 ps at up to 900 K, then led to a deeper site in two, by 0.12 and 0.18 eV (9 and 15% of the barrier, and about a decade in D), or in all six, by up to 0.5, if changes that span the cell count. In 14 cells the lowest site and the two weightiest saddles were converged again in a cell eight times as large, in r²SCAN at the lower cutoff and with no new search. The heights of 27 saddles moved by 0.12 eV (root mean square; 9% of the mean barrier), and by up to 0.3, while 1 didn't converge. None of those cells was of lowered density. Some of a site's depth in a hybrid may be a gain of the film's that r²SCAN lacks. The remaining tests were of single hops in such films. At the full cutoff and with opposite finite differences, 12 hops' r²SCAN prefactors moved by 0.08 of a decade (root mean square; 20%), but the harmonic approximation itself wasn't tested. At the same structures, 31 r²SCAN barriers differed in VASP by 0.05 eV (root mean square; 6%). Against the RPA at the same structures, 36 barriers of defects with H were on average 12% lower in r²SCAN, and 7 to 8% in HSE06 and DD-PBE0, while HISS's scattered by 12%. For 24 of bare vacancies, the root mean square difference was 5% in HSE06 and DD-PBE0, 10% in r²SCAN and 14% in HISS."}, "lab_check": {"sites": "Nothing that this method gives for defects in this film has been checked against measurements. Against six measured amorphous oxides with Sn or Mg, HSE06's gaps were on average 31% too narrow, and HISS's and DD-PBE0's 12 and 15% off (root mean squares). What follows is of the same method in oxides of In, Ga and Zn alone. We found no measured thermodynamic level or formation energy of this defect in an amorphous film, so those and their trends with composition are unchecked. r²SCAN and HSE06 make H a shallow donor in crystalline ZnO, In₂O₃ and β-Ga₂O₃, as H or muonium is observed to be, while DD-PBE0 and HISS put its (+1/−1) level 0.3 eV under β-Ga₂O₃'s conduction edge. In dense amorphous InGaZnO₄ each method makes the lowest H⁺ stabler than the lowest H⁻ up to the conduction edge, in all eight cells, and in HSE06 no neutral atom was stable at any of 58 sites, as measured carriers and muons imply. A hydroxyl beside two trapped electrons, which was searched after that check, is stabler than the cell's lowest H⁺ at the edge in one of them in DD-PBE0 and HISS, and in none in r²SCAN or HSE06. With no bar set, H⁻'s filled level there (at the 50 or so sites where it stood out from the valence band) was on average 27% shallower in HSE06 than a measured state that grows with H but may be OH's, and 3 to 6% deeper in HISS and DD-PBE0. Five of hydrogen's harmonic wavenumbers in crystalline ZnO and In₂O₃ were 5.3% from measured ones in r²SCAN (root mean square, with the stretches' anharmonicity taken out), which just misses our bar of 5%. HSE06's gap of amorphous InGaZnO₄ is 21% under measured ones, and DD-PBE0's and HISS's are 8 to 9% over.", "diffusion": "Nothing that this method gives for defects in this film has been checked against measurements. Against six measured amorphous oxides with Sn or Mg, HSE06's gaps were on average 31% too narrow, and HISS's and DD-PBE0's 12 and 15% off (root mean squares). What follows is of the same method in oxides of In, Ga and Zn alone. For H⁺ in crystalline In₂O₃, HSE06's diffusivity at 450 °C was 6 times the measured one, within our bar of 30 times, but its activation energy was 44% (0.21 eV) too high, which misses our bar of 25%. In amorphous InGaZnO₄, HSE06's diffusivity (a geometric mean of eight cells) was off from four measured ones by a factor of 12 (from the logarithms' root mean square), within the bar of 30, being about 12 times too low at 100 °C and 19 times too high at 400. Its activation energy was 54% (0.44 eV) over the slope through those four, which misses the bar of 25%, and the other methods' were 46 to 68% over. The search was widened after the first comparison, in which HSE06 had a factor of 14 and 61%. The four are from one study, by way of a later paper's figure, of films rich in H whose ratio we took to be 1:1:1, and don't lie on one line: deuterium's slope up to 200 °C is 0.89 eV, and H's from 300 °C is 1.29. In crystalline ZnO, where we set no bar as measured slopes disagree, HSE06's diffusivity at 300 °C was about 85 times two measured ones, which traps may lower. Models of films' anneals and transistors' drift that were built on like calculations have missed their tests against measurements."}, "density_g/cm³": 6.92, "cells": 6, "the level (+1/−1) between a cell's lowest forms, with H⁻ alone at −1, from the conduction edge, in eV": {"cells": 6, "mean": {"r²SCAN": 1.58, "HSE06": 1.47, "DD-PBE0": 1.19, "HISS": 1.07, "HSE06, relaxed": 1.42}, "standard_deviation": {"r²SCAN": 0.13, "HSE06": 0.11, "DD-PBE0": 0.12, "HISS": 0.13, "HSE06, relaxed": 0.12}, "least": {"r²SCAN": 1.4, "HSE06": 1.34, "DD-PBE0": 1.06, "HISS": 0.91, "HSE06, relaxed": 1.28}, "most": {"r²SCAN": 1.76, "HSE06": 1.63, "DD-PBE0": 1.35, "HISS": 1.25, "HSE06, relaxed": 1.59}}, "the level (+1/−1) between a cell's lowest forms, with the lower of H⁻ and a hydroxyl beside two trapped electrons, from the conduction edge, in eV": {"cells": 6, "mean": {"r²SCAN": 1.24, "HSE06": 1.1, "DD-PBE0": 0.83, "HISS": 0.75, "HSE06, relaxed": 1.06}, "standard_deviation": {"r²SCAN": 0.2, "HSE06": 0.2, "DD-PBE0": 0.2, "HISS": 0.27, "HSE06, relaxed": 0.2}, "least": {"r²SCAN": 0.98, "HSE06": 0.85, "DD-PBE0": 0.58, "HISS": 0.38, "HSE06, relaxed": 0.81}, "most": {"r²SCAN": 1.4, "HSE06": 1.35, "DD-PBE0": 1.07, "HISS": 1.05, "HSE06, relaxed": 1.3}, "note": "In 4 of those cells it rests on a trap that is shallow in r²SCAN, and half or more of such forms ionised in a larger cell of an In–Ga–Zn oxide."}, "a cell's lowest formation energy at charge +1, with the Fermi level at the conduction edge, in eV": {"cells": 6, "mean": {"r²SCAN": -1.88, "HSE06": -1.79, "DD-PBE0": -1.51, "HISS": -1.48, "HSE06, relaxed": -1.74}, "standard_deviation": {"r²SCAN": 0.11, "HSE06": 0.08, "DD-PBE0": 0.08, "HISS": 0.07, "HSE06, relaxed": 0.07}, "least": {"r²SCAN": -2.02, "HSE06": -1.89, "DD-PBE0": -1.62, "HISS": -1.57, "HSE06, relaxed": -1.84}, "most": {"r²SCAN": -1.76, "HSE06": -1.7, "DD-PBE0": -1.42, "HISS": -1.37, "HSE06, relaxed": -1.64}}, "a cell's lowest formation energy at charge −1 as H⁻, with the Fermi level at the conduction edge, in eV": {"cells": 6, "mean": {"r²SCAN": 1.28, "HSE06": 1.15, "DD-PBE0": 0.87, "HISS": 0.66, "HSE06, relaxed": 1.11}, "standard_deviation": {"r²SCAN": 0.34, "HSE06": 0.29, "DD-PBE0": 0.3, "HISS": 0.31, "HSE06, relaxed": 0.3}, "least": {"r²SCAN": 0.83, "HSE06": 0.78, "DD-PBE0": 0.5, "HISS": 0.3, "HSE06, relaxed": 0.72}, "most": {"r²SCAN": 1.75, "HSE06": 1.57, "DD-PBE0": 1.29, "HISS": 1.14, "HSE06, relaxed": 1.53}}, "the long-range barrier at charge +1, in eV": {"cells": 6, "mean": {"r²SCAN": 1.36, "HSE06": 1.41, "DD-PBE0": 1.41, "HISS": 1.56, "HSE06, relaxed": 1.4}, "standard_deviation": {"r²SCAN": 0.1, "HSE06": 0.08, "DD-PBE0": 0.08, "HISS": 0.1, "HSE06, relaxed": 0.08}, "least": {"r²SCAN": 1.22, "HSE06": 1.27, "DD-PBE0": 1.28, "HISS": 1.41, "HSE06, relaxed": 1.26}, "most": {"r²SCAN": 1.49, "HSE06": 1.52, "DD-PBE0": 1.52, "HISS": 1.67, "HSE06, relaxed": 1.51}}, "D's activation energy from 100 to 400 °C, in eV": {"cells": 6, "mean": {"r²SCAN": 1.31, "HSE06": 1.31, "DD-PBE0": 1.31, "HISS": 1.42, "HSE06, relaxed": 1.3}, "standard_deviation": {"r²SCAN": 0.12, "HSE06": 0.11, "DD-PBE0": 0.1, "HISS": 0.08, "HSE06, relaxed": 0.11}, "least": {"r²SCAN": 1.13, "HSE06": 1.18, "DD-PBE0": 1.19, "HISS": 1.33, "HSE06, relaxed": 1.17}, "most": {"r²SCAN": 1.47, "HSE06": 1.45, "DD-PBE0": 1.45, "HISS": 1.51, "HSE06, relaxed": 1.44}}, "the formation energy at charge +1 at the top of the lowest way of hops across a cell, with the Fermi level at the conduction edge, in eV": {"cells": 6, "mean": {"r²SCAN": -0.52, "HSE06": -0.38, "DD-PBE0": -0.1, "HISS": 0.07, "HSE06, relaxed": -0.34}, "standard_deviation": {"r²SCAN": 0.09, "HSE06": 0.07, "DD-PBE0": 0.07, "HISS": 0.11, "HSE06, relaxed": 0.07}, "least": {"r²SCAN": -0.63, "HSE06": -0.48, "DD-PBE0": -0.19, "HISS": -0.11, "HSE06, relaxed": -0.43}, "most": {"r²SCAN": -0.43, "HSE06": -0.28, "DD-PBE0": -0.01, "HISS": 0.2, "HSE06, relaxed": -0.25}}, "log10 of D, in cm²/s, at 100 °C": {"cells": 6, "mean": {"r²SCAN": -19.3, "HSE06": -19.3, "DD-PBE0": -19.3, "HISS": -20.5, "HSE06, relaxed": -19.2}, "standard_deviation": {"r²SCAN": 1.9, "HSE06": 1.4, "DD-PBE0": 1.4, "HISS": 1.1, "HSE06, relaxed": 1.5}}, "log10 of D, in cm²/s, at 200 °C": {"cells": 6, "mean": {"r²SCAN": -15.6, "HSE06": -15.6, "DD-PBE0": -15.6, "HISS": -16.4, "HSE06, relaxed": -15.5}, "standard_deviation": {"r²SCAN": 1.5, "HSE06": 1.2, "DD-PBE0": 1.1, "HISS": 0.9, "HSE06, relaxed": 1.2}}, "log10 of D, in cm²/s, at 300 °C": {"cells": 6, "mean": {"r²SCAN": -13.1, "HSE06": -13.1, "DD-PBE0": -13.2, "HISS": -13.8, "HSE06, relaxed": -13.0}, "standard_deviation": {"r²SCAN": 1.3, "HSE06": 1.0, "DD-PBE0": 1.0, "HISS": 0.8, "HSE06, relaxed": 1.0}}, "log10 of D, in cm²/s, at 400 °C": {"cells": 6, "mean": {"r²SCAN": -11.4, "HSE06": -11.4, "DD-PBE0": -11.4, "HISS": -11.9, "HSE06, relaxed": -11.4}, "standard_deviation": {"r²SCAN": 1.2, "HSE06": 0.9, "DD-PBE0": 0.9, "HISS": 0.7, "HSE06, relaxed": 0.9}}, "log10 of D at the edge, in cm²/s, at 100 °C": {"cells": 6, "mean": {"r²SCAN": -19.3, "HSE06": -19.3, "DD-PBE0": -19.3, "HISS": -20.5, "HSE06, relaxed": -19.2}, "standard_deviation": {"r²SCAN": 1.9, "HSE06": 1.4, "DD-PBE0": 1.4, "HISS": 1.1, "HSE06, relaxed": 1.5}}, "log10 of D at the edge, in cm²/s, at 200 °C": {"cells": 6, "mean": {"r²SCAN": -15.6, "HSE06": -15.6, "DD-PBE0": -15.6, "HISS": -16.4, "HSE06, relaxed": -15.5}, "standard_deviation": {"r²SCAN": 1.5, "HSE06": 1.2, "DD-PBE0": 1.1, "HISS": 0.9, "HSE06, relaxed": 1.2}}, "log10 of D at the edge, in cm²/s, at 300 °C": {"cells": 6, "mean": {"r²SCAN": -13.1, "HSE06": -13.1, "DD-PBE0": -13.2, "HISS": -13.8, "HSE06, relaxed": -13.0}, "standard_deviation": {"r²SCAN": 1.3, "HSE06": 1.0, "DD-PBE0": 1.0, "HISS": 0.8, "HSE06, relaxed": 1.0}}, "log10 of D at the edge, in cm²/s, at 400 °C": {"cells": 6, "mean": {"r²SCAN": -11.4, "HSE06": -11.4, "DD-PBE0": -11.4, "HISS": -11.9, "HSE06, relaxed": -11.4}, "standard_deviation": {"r²SCAN": 1.2, "HSE06": 0.9, "DD-PBE0": 0.9, "HISS": 0.7, "HSE06, relaxed": 0.9}}, "r²SCAN's_energy_at_charge_+1,_over_its_cell's_mean,_by_the_metals_about_the_O_eV": {"In3": "-0.32, with a standard deviation of 0.29 over the 93 of 94 such O that have a value", "In2Sn": "-0.15, with a standard deviation of 0.30 over the 108 of 114 such O that have a value", "In4": "0.03, with a standard deviation of 0.38 over the 172 of 176 such O that have a value", "InSn2": "0.17, with a standard deviation of 0.37 over the 24 of 24 such O that have a value", "In3Sn": "0.21, with a standard deviation of 0.39 over the 135 of 138 such O that have a value", "In2Sn2": "0.47, with a standard deviation of 0.40 over the 14 of 14 such O that have a value"}}